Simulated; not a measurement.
{"formula": "Na2Zn2O3", "space_group": "P4_32_12", "property": "relaxed structure and formation energy", "method": {"name": "r²SCAN", "program": "dft", "known_error": "On oxides and halides in our tests, it missed measured formation enthalpies by 0.07 eV per atom and volumes by 1% on average. Its competing phases and elements may have used any of our builds. Put on one zero, their energies agreed within 0.13 meV per atom in nine of ten, but about one magnetic run in fifty ended in another state."}, "notes": ["A learned potential took the relaxation's first steps, and DFT finished it. No distortion of lower symmetry was looked for, except any that an order of spins or orbitals brings, so the crystal may be unstable against one.", "The hull is built from a list of measured and predicted phases of these elements, in the same method. Most of those were relaxed by a learned potential and then loosely by DFT, which in a few left the potential's cell as it was.", "A label such as O1 counts that element's sites, in the structure's order.", "The formation energy is relative to bcc Na, hcp Zn and O₂ molecules.", "The gap of an oxide of Zn, Cd, In or tetravalent Sn in r²SCAN is often half the real one."], "values": {"formation_energy_eV_per_atom": -1.585, "energy_above_hull_meV_per_atom": 0, "cohesive_energy_eV_per_atom": 3.53, "band_gap_eV": 1.8, "gap_is_direct": true, "least_direct_gap_eV": 1.8, "density_g_per_cm3": 4.21, "volume_Å3_per_atom": 12.67, "magnetic_order": "none", "dimensions_of_bonding": 3, "is_polar": false, "nearest_neighbours_Å": {"Zn–O": 1.91, "Na–O": 2.3}, "neighbours": {"Na": "5 O (4 at 2.30 to 2.45 and 1 at 2.91 Å) and 1 Zn at 2.88 Å [1 more O at 3.36 Å]", "Zn": "4 O at 1.91 to 2.07 Å [ZnO₄, with angles of 93 to 123°]", "O1": "2 Zn at 1.91 Å (139° apart) and 4 Na (2 at 2.30 and 2 at 2.91 Å)", "O2": "3 Zn (1 at 1.97, 1 at 1.98 and 1 at 2.07 Å) and 3 Na (1 at 2.34, 1 at 2.37 and 1 at 2.45 Å)"}, "shortest_distances_of_other_pairs_Å": {"Zn–Zn": 2.76, "Na–Na": 3.11}, "lowest_mixture_of_other_formulas": [{"formula": "Na2ZnO2", "space_group": "P2_1/c", "share_of_atoms": 0.714, "formation_energy_eV_per_atom": -1.542, "structure_is_from": "the Materials Project"}, {"formula": "ZnO", "space_group": "P6_3mc", "share_of_atoms": 0.286, "formation_energy_eV_per_atom": -1.636, "structure_is_from": "the Materials Project"}], "energy_above_that_mixture_meV_per_atom": -16}, "measured": ["Measured on Na2Zn2O3 (P21/c): volume 12.91 Å³/atom (diffraction)."], "structure": {"cell": {"a": 6.16, "c": 9.347}, "sites": [["Na", "8b", 0.0332, 0.2442, 0.3544], ["Zn", "8b", 0.0438, 0.2453, 0.8858], ["O", "4a", 0.6769, 0.6769, 0], ["O", "8b", 0.0122, 0.7419, 0.594]], "relaxed_in": "r²SCAN", "before_relaxation": {"source": "a calculated one from the Materials Project", "space_group": "P4_32_12", "cell": {"a": 6.157, "c": 9.343}, "sites": [["Na", "8b", 0.0337, 0.2467, 0.3531], ["Zn", "8b", 0.0431, 0.2447, 0.8857], ["O", "4a", 0.6793, 0.6793, 0], ["O", "8b", 0.0134, 0.743, 0.5947]]}}, "notes_on_the_results": {"notes": ["Through its 5 O, Na shares a face with 1 Na, edges with 4 Zn, and corners with 9 Na (Na–O–Na 85 to 165°) and 5 Zn. Through its 4 O, Zn shares edges with 4 Na and 1 Zn, and corners with 5 Na and 5 Zn (Zn–O–Zn 111 to 163°).", "Another structure of this formula, one from the Materials Project in space group P2_1/c, lies 6 meV per atom above the crystal.", "The relaxed crystal is itself among the listed phases, one from the Materials Project, and the Materials Project or the COD lists a sample in its space group.", "No moments survive from a start with parallel spins.", "The band gap is direct, at Γ."]}, "run_times": {"relaxation_and_ground_state": ["The learned potential PET-MAD, first guess at the structure, which DFT may not use (28 atoms): 16 s on 4 vCPUs (AMD EPYC).", "r²SCAN single point, 2 runs (28 atoms): 34 s (36 k-points, spin-polarised) and 36 s (100 k-points) on 4 vCPUs (AMD EPYC).", "r²SCAN relaxation (28 atoms, 36 k-points, 4 steps): 9 s on 16 vCPUs (AMD EPYC).", "r²SCAN single point with band energies (28 atoms, 36 k-points, bands at 42 k-points): 14 s on 16 vCPUs (AMD EPYC).", "r²SCAN single point with band energies (28 atoms, 36 k-points, bands at 3 k-points): 26 s on 4 vCPUs (AMD EPYC).", "Together these used 14 vCPU-minutes."]}}